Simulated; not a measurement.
{"material": "amorphous B₂Ti₂O₇ on 4H-SiC", "family": "amorphous insulators on GaN and silicon carbide", "design": {"channel": "4H-SiC", "host": "B", "guest": "Ti", "share": 0.5, "nitrogen": 0}, "what": "one periodic stack of amorphous B₂Ti₂O₇ and 4H-SiC(0001), with two interfaces", "formula": "Ti20B20C120H24O82Si120", "method": "Quenched from the melt with the learned potential PET-MAD, and partly relaxed in r²SCAN with the channel's inner planes held. The barriers use this stack's line-up, HSE06 edges for the channel, and dielectric-dependent PBE0 edges for the vibrating glass. The channel is two mirrored halves, whose backs are capped with hydrogen and face each other across a gap.", "check_against_measurements": {"summary": "Barriers for holes were compared with 18 photoemission values from three groups, mostly of simple oxides on GaN. A change of insulator within one group's values was 0.63 eV off, against 1.03 eV for predicting no change, but among the metal oxides alone it was hardly better than predicting no change. Barriers for electrons failed the same check (1.6 eV off, no better than no change), and oxynitrides, the interface's own dipole and the other properties are unchecked.", "properties": {"barrier for holes": {"bar": "missed, with an error in a change of 0.63 eV, where 0.5 was allowed and predicting no change gives 1.03", "least_change_taken_as_resolved": "0.65 eV"}}, "failed": {"barrier for electrons": "an error in a change of 1.63 eV, against a bar of 0.50 and 1.60 for predicting no change"}}, "known_limit": "Against 12 measured cases on GaN and SiC, ten of this method's conduction edges were within about 0.8 eV, as often high as low. MgO's was about 3 eV too low, and that of an oxide of Al and Ti 1.5 eV too high. So a change in the barrier for electrons between insulators was no better than predicting none.", "caveats": ["By our own rule, a cell is partly crystallised if its cations' strongest Bragg peak is over half a perfect crystal's. Glassy ones have 0.15 to 0.4 of it, and some lie between.", "The hybrid's gaps of these glasses can miss those of real films by about 2 eV either way. Silica's is 9.9 eV against a measured 8.9 (Afanas'ev and Stesmans, 2000), and MgO's barriers on GaN are 2.3 eV for holes and 0.1 for electrons, against a measured 1.2 and 2.8 (Supardan and colleagues, 2019)."], "quench_ps": 13.8, "partly_crystallised": false, "strongest_bragg_peak_of_the_cations": 0.187, "barriers_ev": {"electrons": 0.446, "holes": 2.588}, "r2scan_gap_at_one_k_point_ev": 1.927, "largest_force_left_ev_angstrom": 0.108, "structure_from_learned_potential": {"lattice_angstrom": [[9.228, 5.328, 0.0], [-9.228, 5.328, 0.0], [0.0, 0.0, 45.534]], "sites_fractional": [["Si", 0.0001, 0.4994, 0.6032], ["Si", 0.1688, 0.8359, 0.6025], ["Si", 0.0026, 0.9988, 0.6011], ["Si", 0.1633, 0.3333, 0.6009], ["Si", 0.3361, 0.6716, 0.6005], ["Si", 0.3315, 0.1695, 0.6017], ["Si", 0.499, 0.5021, 0.6017], ["Si", 0.6622, 0.8357, 0.6005], ["Si", 0.4994, 0.0008, 0.6015], ["Si", 0.664, 0.3479, 0.6053], ["Si", 0.8386, 0.6804, 0.6035], ["Si", 0.8338, 0.1719, 0.6022], ["C", 0.166, 0.6673, 0.5888], ["C", 0.334, 0.0033, 0.5885], ["C", 0.165, 0.1677, 0.5874], ["C", 0.3322, 0.5013, 0.5886], ["C", 0.4995, 0.8373, 0.5852], ["C", 0.4982, 0.3358, 0.5881], ["C", 0.6671, 0.6696, 0.5885], ["C", 0.8342, 0.0017, 0.589], ["C", 0.6651, 0.1748, 0.5905], ["C", 0.8347, 0.5074, 0.5905], ["C", 0.0035, 0.836, 0.5872], ["C", 0.9996, 0.3356, 0.5871], ["Si", 0.1662, 0.6666, 0.547], ["Si", 0.3335, 0.0004, 0.5468], ["Si", 0.1661, 0.1666, 0.5463], ["Si", 0.3332, 0.5002, 0.5467], ["Si", 0.4998, 0.8341, 0.5454], ["Si", 0.5001, 0.3334, 0.5468], ["Si", 0.6669, 0.667, 0.5469], ["Si", 0.8335, 0.0004, 0.5469], ["Si", 0.6662, 0.1689, 0.5477], ["Si", 0.8334, 0.5013, 0.5478], ["Si", 0.0004, 0.8333, 0.5463], ["Si", 0.9999, 0.3338, 0.5464], ["C", 0.1667, 0.5, 0.5328], ["C", 0.3333, 0.8333, 0.5328], ["C", 0.1667, 1.0, 0.5328], ["C", 0.3333, 0.3333, 0.5328], ["C", 0.5, 0.6667, 0.5328], ["C", 0.5, 0.1667, 0.5328], ["C", 0.6667, 0.5, 0.5328], ["C", 0.8333, 0.8333, 0.5328], ["C", 0.6667, 1.0, 0.5328], ["C", 0.8333, 0.3333, 0.5328], ["C", 0.0, 0.6667, 0.5328], ["C", 0.0, 0.1667, 0.5328], ["Si", 0.1667, 0.5, 0.4912], ["Si", 0.3333, 0.8333, 0.4912], ["Si", 0.1667, 1.0, 0.4912], ["Si", 0.3333, 0.3333, 0.4912], ["Si", 0.5, 0.6667, 0.4912], ["Si", 0.5, 0.1667, 0.4912], ["Si", 0.6667, 0.5, 0.4912], ["Si", 0.8333, 0.8333, 0.4912], ["Si", 0.6667, 1.0, 0.4912], ["Si", 0.8333, 0.3333, 0.4912], ["Si", 0.0, 0.6667, 0.4912], ["Si", 0.0, 0.1667, 0.4912], ["C", 0.1667, 0.6667, 0.4774], ["C", 0.3333, 0.0, 0.4774], ["C", 0.1667, 0.1667, 0.4774], ["C", 0.3333, 0.5, 0.4774], ["C", 0.5, 0.8333, 0.4774], ["C", 0.5, 0.3333, 0.4774], ["C", 0.6667, 0.6667, 0.4774], ["C", 0.8333, 0.0, 0.4774], ["C", 0.6667, 0.1667, 0.4774], ["C", 0.8333, 0.5, 0.4774], ["C", 0.0, 0.8333, 0.4774], ["C", 0.0, 0.3333, 0.4774], ["Si", 0.1667, 0.6667, 0.4359], ["Si", 0.3333, 0.0, 0.4359], ["Si", 0.1667, 0.1667, 0.4359], ["Si", 0.3333, 0.5, 0.4359], ["Si", 0.5, 0.8333, 0.4359], ["Si", 0.5, 0.3333, 0.4359], ["Si", 0.6667, 0.6667, 0.4359], ["Si", 0.8333, 0.0, 0.4359], ["Si", 0.6667, 0.1667, 0.4359], ["Si", 0.8333, 0.5, 0.4359], ["Si", 0.0, 0.8333, 0.4359], ["Si", 0.0, 0.3333, 0.4359], ["C", 1.0, 0.5, 0.4222], ["C", 0.1667, 0.8333, 0.4222], ["C", 0.0, 0.0, 0.4222], ["C", 0.1667, 0.3333, 0.4222], ["C", 0.3333, 0.6667, 0.4222], ["C", 0.3333, 0.1667, 0.4222], ["C", 0.5, 0.5, 0.4222], ["C", 0.6667, 0.8333, 0.4222], ["C", 0.5, 1.0, 0.4222], ["C", 0.6667, 0.3333, 0.4222], ["C", 0.8333, 0.6667, 0.4222], ["C", 0.8333, 0.1667, 0.4222], ["Si", 1.0, 0.5, 0.3807], ["Si", 0.1667, 0.8333, 0.3807], ["Si", 0.0, 0.0, 0.3807], ["Si", 0.1667, 0.3333, 0.3807], ["Si", 0.3333, 0.6667, 0.3807], ["Si", 0.3333, 0.1667, 0.3807], ["Si", 0.5, 0.5, 0.3807], ["Si", 0.6667, 0.8333, 0.3807], ["Si", 0.5, 1.0, 0.3807], ["Si", 0.6667, 0.3333, 0.3807], ["Si", 0.8333, 0.6667, 0.3807], ["Si", 0.8333, 0.1667, 0.3807], ["C", 0.1667, 0.6667, 0.3668], ["C", 0.3333, 0.0, 0.3668], ["C", 0.1667, 0.1667, 0.3668], ["C", 0.3333, 0.5, 0.3668], ["C", 0.5, 0.8333, 0.3668], ["C", 0.5, 0.3333, 0.3668], ["C", 0.6667, 0.6667, 0.3668], ["C", 0.8333, 0.0, 0.3668], ["C", 0.6667, 0.1667, 0.3668], ["C", 0.8333, 0.5, 0.3668], ["C", 0.0, 0.8333, 0.3668], ["C", 0.0, 0.3333, 0.3668], ["H", 0.1667, 0.6667, 0.3433], ["H", 0.3333, 0.0, 0.3433], ["H", 0.1667, 0.1667, 0.3433], ["H", 0.3333, 0.5, 0.3433], ["H", 0.5, 0.8333, 0.3433], ["H", 0.5, 0.3333, 0.3433], ["H", 0.6667, 0.6667, 0.3433], ["H", 0.8333, 0.0, 0.3433], ["H", 0.6667, 0.1667, 0.3433], ["H", 0.8333, 0.5, 0.3433], ["H", 0.0, 0.8333, 0.3433], ["H", 0.0, 0.3333, 0.3433], ["Si", 0.9939, 0.4982, 0.0017], ["Si", 0.1663, 0.8339, 0.0007], ["Si", 0.9998, 0.9996, 0.0005], ["Si", 0.159, 0.3301, 0.9999], ["Si", 0.3308, 0.6656, 0.0001], ["Si", 0.3328, 0.1667, 0.0004], ["Si", 0.5011, 0.5021, 0.9991], ["Si", 0.6662, 0.8327, 0.0005], ["Si", 0.5025, 0.002, 0.9998], ["Si", 0.673, 0.3378, 0.9994], ["Si", 0.8317, 0.6683, 0.0006], ["Si", 0.8372, 0.1688, 0.0011], ["C", 0.1645, 0.666, 0.0135], ["C", 0.335, 0.0005, 0.0139], ["C", 0.1661, 0.1674, 0.0141], ["C", 0.3311, 0.4975, 0.0124], ["C", 0.4992, 0.8334, 0.0134], ["C", 0.5019, 0.3343, 0.0121], ["C", 0.665, 0.6667, 0.0146], ["C", 0.833, 0.9995, 0.0138], ["C", 0.6687, 0.1685, 0.0133], ["C", 0.8317, 0.5032, 0.0151], ["C", 0.9995, 0.8333, 0.0142], ["C", 0.9992, 0.335, 0.0154], ["Si", 0.1663, 0.6666, 0.0553], ["Si", 0.3338, 0.0001, 0.0553], ["Si", 0.1665, 0.1668, 0.0553], ["Si", 0.3329, 0.4993, 0.0547], ["Si", 0.4999, 0.8334, 0.0551], ["Si", 0.5006, 0.3338, 0.0547], ["Si", 0.6663, 0.6665, 0.0555], ["Si", 0.8333, 0.9997, 0.0553], ["Si", 0.667, 0.1672, 0.0551], ["Si", 0.8327, 0.5006, 0.0558], ["Si", 0.9998, 0.8332, 0.0555], ["Si", 1.0, 0.3336, 0.056], ["C", 0.1667, 0.5, 0.069], ["C", 0.3333, 0.8333, 0.069], ["C", 0.1667, 1.0, 0.069], ["C", 0.3333, 0.3333, 0.069], ["C", 0.5, 0.6667, 0.069], ["C", 0.5, 0.1667, 0.069], ["C", 0.6667, 0.5, 0.069], ["C", 0.8333, 0.8333, 0.069], ["C", 0.6667, 1.0, 0.069], ["C", 0.8333, 0.3333, 0.069], ["C", 0.0, 0.6667, 0.069], ["C", 0.0, 0.1667, 0.069], ["Si", 0.1667, 0.5, 0.1106], ["Si", 0.3333, 0.8333, 0.1106], ["Si", 0.1667, 1.0, 0.1106], ["Si", 0.3333, 0.3333, 0.1106], ["Si", 0.5, 0.6667, 0.1106], ["Si", 0.5, 0.1667, 0.1106], ["Si", 0.6667, 0.5, 0.1106], ["Si", 0.8333, 0.8333, 0.1106], ["Si", 0.6667, 1.0, 0.1106], ["Si", 0.8333, 0.3333, 0.1106], ["Si", 0.0, 0.6667, 0.1106], ["Si", 0.0, 0.1667, 0.1106], ["C", 0.1667, 0.6667, 0.1244], ["C", 0.3333, 0.0, 0.1244], ["C", 0.1667, 0.1667, 0.1244], ["C", 0.3333, 0.5, 0.1244], ["C", 0.5, 0.8333, 0.1244], ["C", 0.5, 0.3333, 0.1244], ["C", 0.6667, 0.6667, 0.1244], ["C", 0.8333, 0.0, 0.1244], ["C", 0.6667, 0.1667, 0.1244], ["C", 0.8333, 0.5, 0.1244], ["C", 0.0, 0.8333, 0.1244], ["C", 0.0, 0.3333, 0.1244], ["Si", 0.1667, 0.6667, 0.1659], ["Si", 0.3333, 0.0, 0.1659], ["Si", 0.1667, 0.1667, 0.1659], ["Si", 0.3333, 0.5, 0.1659], ["Si", 0.5, 0.8333, 0.1659], ["Si", 0.5, 0.3333, 0.1659], ["Si", 0.6667, 0.6667, 0.1659], ["Si", 0.8333, 0.0, 0.1659], ["Si", 0.6667, 0.1667, 0.1659], ["Si", 0.8333, 0.5, 0.1659], ["Si", 0.0, 0.8333, 0.1659], ["Si", 0.0, 0.3333, 0.1659], ["C", 1.0, 0.5, 0.1796], ["C", 0.1667, 0.8333, 0.1796], ["C", 0.0, 0.0, 0.1796], ["C", 0.1667, 0.3333, 0.1796], ["C", 0.3333, 0.6667, 0.1796], ["C", 0.3333, 0.1667, 0.1796], ["C", 0.5, 0.5, 0.1796], ["C", 0.6667, 0.8333, 0.1796], ["C", 0.5, 1.0, 0.1796], ["C", 0.6667, 0.3333, 0.1796], ["C", 0.8333, 0.6667, 0.1796], ["C", 0.8333, 0.1667, 0.1796], ["Si", 1.0, 0.5, 0.2212], ["Si", 0.1667, 0.8333, 0.2212], ["Si", 0.0, 0.0, 0.2212], ["Si", 0.1667, 0.3333, 0.2212], ["Si", 0.3333, 0.6667, 0.2212], ["Si", 0.3333, 0.1667, 0.2212], ["Si", 0.5, 0.5, 0.2212], ["Si", 0.6667, 0.8333, 0.2212], ["Si", 0.5, 1.0, 0.2212], ["Si", 0.6667, 0.3333, 0.2212], ["Si", 0.8333, 0.6667, 0.2212], ["Si", 0.8333, 0.1667, 0.2212], ["C", 0.1667, 0.6667, 0.235], ["C", 0.3333, 0.0, 0.235], ["C", 0.1667, 0.1667, 0.235], ["C", 0.3333, 0.5, 0.235], ["C", 0.5, 0.8333, 0.235], ["C", 0.5, 0.3333, 0.235], ["C", 0.6667, 0.6667, 0.235], ["C", 0.8333, 0.0, 0.235], ["C", 0.6667, 0.1667, 0.235], ["C", 0.8333, 0.5, 0.235], ["C", 0.0, 0.8333, 0.235], ["C", 0.0, 0.3333, 0.235], ["H", 0.1667, 0.6667, 0.2585], ["H", 0.3333, 0.0, 0.2585], ["H", 0.1667, 0.1667, 0.2585], ["H", 0.3333, 0.5, 0.2585], ["H", 0.5, 0.8333, 0.2585], ["H", 0.5, 0.3333, 0.2585], ["H", 0.6667, 0.6667, 0.2585], ["H", 0.8333, 0.0, 0.2585], ["H", 0.6667, 0.1667, 0.2585], ["H", 0.8333, 0.5, 0.2585], ["H", 0.0, 0.8333, 0.2585], ["H", 0.0, 0.3333, 0.2585], ["O", 0.8508, 0.7206, 0.6385], ["O", 0.4365, 0.4706, 0.7163], ["O", 0.8805, 0.9973, 0.8888], ["O", 0.1781, 0.2769, 0.7585], ["O", 0.8607, 0.1778, 0.9655], ["O", 0.8376, 0.6202, 0.7409], ["B", 0.9151, 0.8442, 0.6578], ["O", 0.1937, 0.0137, 0.908], ["O", 0.4589, 0.7209, 0.8216], ["O", 0.0111, 0.999, 0.9644], ["B", 0.8443, 0.167, 0.8319], ["O", 0.6766, 0.6117, 0.8003], ["Ti", 0.9659, 0.1933, 0.8823], ["O", 0.1401, 0.4256, 0.6908], ["O", 0.2065, 0.59, 0.7817], ["B", 0.7031, 0.5619, 0.8263], ["B", 0.4976, 0.8335, 0.6387], ["O", 0.4935, 0.9617, 0.6372], ["B", 0.99, 0.2452, 0.9501], ["Ti", 0.759, 0.2073, 0.7726], ["Ti", 0.0219, 0.5511, 0.8992], ["O", 0.8211, 0.8854, 0.6706], ["O", 0.7612, 0.3781, 0.7597], ["O", 0.3943, 0.2062, 0.7394], ["O", 0.746, 0.1435, 0.8107], ["O", 0.0019, 0.478, 0.6386], ["O", 0.1533, 0.3183, 0.6373], ["O", 0.9744, 0.1711, 0.8273], ["O", 0.7434, 0.8314, 0.8383], ["B", 0.0644, 0.4919, 0.7783], ["O", 0.0817, 0.4403, 0.876], ["O", 0.9659, 0.483, 0.9664], ["O", 0.3153, 0.1733, 0.6373], ["O", 0.3238, 0.6639, 0.9646], ["O", 0.6371, 0.8276, 0.7695], ["O", 0.4163, 0.2812, 0.8854], ["Ti", 0.6703, 0.6754, 0.9446], ["B", 0.0837, 0.9232, 0.7853], ["B", 0.5276, 0.9883, 0.8863], ["O", 0.6277, 0.8378, 0.6357], ["O", 0.3185, 0.1521, 0.9645], ["O", 0.0017, 0.8302, 0.6821], ["B", 0.5597, 0.5728, 0.7024], ["O", 0.3917, 0.8367, 0.9266], ["Ti", 0.391, 0.383, 0.8526], ["O", 0.5175, 0.5215, 0.9631], ["O", 0.3438, 0.5172, 0.8703], ["O", 0.326, 0.974, 0.6966], ["B", 0.5007, 0.968, 0.9359], ["Ti", 0.1614, 0.1674, 0.6581], ["O", 0.1124, 0.7477, 0.7206], ["B", 0.4424, 0.9831, 0.7802], ["Ti", 0.7069, 0.889, 0.7315], ["Ti", 0.7149, 0.8489, 0.8765], ["O", 0.6123, 0.7131, 0.711], ["O", 0.2264, 0.1886, 0.6941], ["B", 0.8385, 0.4289, 0.9501], ["O", 0.0472, 0.8055, 0.8019], ["B", 0.2089, 0.5678, 0.6963], ["O", 0.7044, 0.3559, 0.9638], ["O", 0.0866, 0.9235, 0.7561], ["B", 0.293, 0.7085, 0.9391], ["Ti", 0.3896, 0.8249, 0.8385], ["O", 0.5481, 0.1101, 0.7695], ["B", 0.201, 0.4224, 0.874], ["Ti", 0.0327, 0.7403, 0.841], ["Ti", 0.1799, 0.8188, 0.6779], ["Ti", 0.9815, 0.3283, 0.6634], ["Ti", 0.9675, 0.7989, 0.7263], ["O", 0.8382, 0.5959, 0.8351], ["O", 0.0215, 0.9861, 0.6376], ["O", 0.9915, 0.3507, 0.7856], ["O", 0.1323, 0.9527, 0.8493], ["O", 0.82, 0.6714, 0.9644], ["O", 0.1746, 0.8396, 0.6379], ["O", 0.8394, 0.2851, 0.6906], ["O", 0.1238, 0.3115, 0.9643], ["O", 0.1658, 0.2769, 0.8742], ["O", 0.815, 0.1848, 0.8608], ["B", 0.8479, 0.0173, 0.6784], ["O", 0.9783, 0.1408, 0.6766], ["O", 0.4135, 0.9469, 0.8087], ["O", 0.3723, 0.7012, 0.6358], ["O", 0.0028, 0.5604, 0.7619], ["O", 0.1965, 0.7192, 0.8407], ["O", 0.8772, 0.9097, 0.7299], ["O", 0.853, 0.4514, 0.9208], ["O", 0.6723, 0.7112, 0.9053], ["O", 0.5833, 0.0539, 0.913], ["O", 0.5178, 0.0134, 0.9641], ["O", 0.9801, 0.2464, 0.9207], ["Ti", 0.4372, 0.0732, 0.7277], ["O", 0.8436, 0.1863, 0.6371], ["B", 0.8571, 0.5146, 0.7534], ["O", 0.1342, 0.0588, 0.8009], ["Ti", 0.1663, 0.0001, 0.9465], ["O", 0.1681, 0.8467, 0.9647], ["O", 0.6247, 0.5222, 0.6822], ["O", 0.3155, 0.1753, 0.8377], ["O", 0.6671, 0.8223, 0.9643], ["O", 0.5805, 0.4828, 0.8436], ["Ti", 0.6279, 0.7513, 0.8046], ["B", 0.5975, 0.4702, 0.654], ["B", 0.7293, 0.1538, 0.698], ["O", 0.6546, 0.3896, 0.6407], ["O", 0.2757, 0.621, 0.7236], ["O", 0.4233, 0.0006, 0.8709], ["O", 0.5578, 0.8905, 0.8726], ["O", 0.2752, 0.3735, 0.8175], ["O", 0.5062, 0.5, 0.6376], ["B", 0.1886, 0.0597, 0.8285], ["O", 0.6074, 0.1411, 0.7098], ["O", 0.7319, 0.0219, 0.6933], ["Ti", 0.3142, 0.097, 0.8767], ["O", 0.3543, 0.8973, 0.757], ["Ti", 0.2114, 0.7018, 0.7487], ["Ti", 0.2967, 0.2953, 0.7276], ["Ti", 0.1214, 0.2665, 0.7965], ["O", 0.1713, 0.6232, 0.9239], ["O", 0.2084, 0.6674, 0.6778], ["O", 0.778, 0.0921, 0.7487], ["O", 0.012, 0.6927, 0.8817]]}, "structure_after_r2scan": {"lattice_angstrom": [[9.228, 5.328, 0.0], [-9.228, 5.328, 0.0], [0.0, 0.0, 45.534]], "sites_fractional": [["Si", 0.0001, 0.4968, 0.6031], ["Si", 0.1697, 0.834, 0.6019], ["Si", 0.0033, 0.9964, 0.6009], ["Si", 0.1637, 0.331, 0.6006], ["Si", 0.3374, 0.6695, 0.6004], ["Si", 0.3323, 0.1682, 0.6014], ["Si", 0.5004, 0.5006, 0.6017], ["Si", 0.6644, 0.8346, 0.6003], ["Si", 0.5, 0.9992, 0.6015], ["Si", 0.6645, 0.3448, 0.6048], ["Si", 0.8391, 0.6774, 0.603], ["Si", 0.8343, 0.1689, 0.6019], ["C", 0.1668, 0.6652, 0.5889], ["C", 0.3349, 0.0021, 0.5885], ["C", 0.1654, 0.1658, 0.5873], ["C", 0.3328, 0.4992, 0.5886], ["C", 0.5008, 0.836, 0.5852], ["C", 0.4989, 0.3343, 0.5879], ["C", 0.6678, 0.6682, 0.5884], ["C", 0.8355, 0.0002, 0.5888], ["C", 0.6659, 0.1727, 0.5905], ["C", 0.8352, 0.5052, 0.5904], ["C", 0.0042, 0.8339, 0.5871], ["C", 0.9998, 0.3335, 0.5871], ["Si", 0.1663, 0.6661, 0.547], ["Si", 0.3337, 0.0003, 0.5468], ["Si", 0.166, 0.1661, 0.5462], ["Si", 0.3332, 0.4997, 0.5467], ["Si", 0.5, 0.8338, 0.5454], ["Si", 0.5001, 0.3331, 0.5467], ["Si", 0.667, 0.6667, 0.5468], ["Si", 0.8339, 1.0, 0.5468], ["Si", 0.6661, 0.1684, 0.5476], ["Si", 0.8335, 0.5009, 0.5477], ["Si", 0.0006, 0.833, 0.5463], ["Si", 1.0, 0.3335, 0.5463], ["C", 0.1667, 0.5, 0.5328], ["C", 0.3333, 0.8333, 0.5328], ["C", 0.1667, 1.0, 0.5328], ["C", 0.3333, 0.3333, 0.5328], ["C", 0.5, 0.6667, 0.5328], ["C", 0.5, 0.1667, 0.5328], ["C", 0.6667, 0.5, 0.5328], ["C", 0.8333, 0.8333, 0.5328], ["C", 0.6667, 1.0, 0.5328], ["C", 0.8333, 0.3333, 0.5328], ["C", 0.0, 0.6667, 0.5328], ["C", 0.0, 0.1667, 0.5328], ["Si", 0.1667, 0.5, 0.4912], ["Si", 0.3333, 0.8333, 0.4912], ["Si", 0.1667, 1.0, 0.4912], ["Si", 0.3333, 0.3333, 0.4912], ["Si", 0.5, 0.6667, 0.4912], ["Si", 0.5, 0.1667, 0.4912], ["Si", 0.6667, 0.5, 0.4912], ["Si", 0.8333, 0.8333, 0.4912], ["Si", 0.6667, 1.0, 0.4912], ["Si", 0.8333, 0.3333, 0.4912], ["Si", 0.0, 0.6667, 0.4912], ["Si", 0.0, 0.1667, 0.4912], ["C", 0.1667, 0.6667, 0.4774], ["C", 0.3333, 0.0, 0.4774], ["C", 0.1667, 0.1667, 0.4774], ["C", 0.3333, 0.5, 0.4774], ["C", 0.5, 0.8333, 0.4774], ["C", 0.5, 0.3333, 0.4774], ["C", 0.6667, 0.6667, 0.4774], ["C", 0.8333, 0.0, 0.4774], ["C", 0.6667, 0.1667, 0.4774], ["C", 0.8333, 0.5, 0.4774], ["C", 0.0, 0.8333, 0.4774], ["C", 0.0, 0.3333, 0.4774], ["Si", 0.1667, 0.6667, 0.4359], ["Si", 0.3333, 0.0, 0.4359], ["Si", 0.1667, 0.1667, 0.4359], ["Si", 0.3333, 0.5, 0.4359], ["Si", 0.5, 0.8333, 0.4359], ["Si", 0.5, 0.3333, 0.4359], ["Si", 0.6667, 0.6667, 0.4359], ["Si", 0.8333, 0.0, 0.4359], ["Si", 0.6667, 0.1667, 0.4359], ["Si", 0.8333, 0.5, 0.4359], ["Si", 0.0, 0.8333, 0.4359], ["Si", 0.0, 0.3333, 0.4359], ["C", 1.0, 0.5, 0.4222], ["C", 0.1667, 0.8333, 0.4222], ["C", 0.0, 0.0, 0.4222], ["C", 0.1667, 0.3333, 0.4222], ["C", 0.3333, 0.6667, 0.4222], ["C", 0.3333, 0.1667, 0.4222], ["C", 0.5, 0.5, 0.4222], ["C", 0.6667, 0.8333, 0.4222], ["C", 0.5, 1.0, 0.4222], ["C", 0.6667, 0.3333, 0.4222], ["C", 0.8333, 0.6667, 0.4222], ["C", 0.8333, 0.1667, 0.4222], ["Si", 1.0, 0.5, 0.3807], ["Si", 0.1667, 0.8333, 0.3807], ["Si", 0.0, 0.0, 0.3807], ["Si", 0.1667, 0.3333, 0.3807], ["Si", 0.3333, 0.6667, 0.3807], ["Si", 0.3333, 0.1667, 0.3807], ["Si", 0.5, 0.5, 0.3807], ["Si", 0.6667, 0.8333, 0.3807], ["Si", 0.5, 1.0, 0.3807], ["Si", 0.6667, 0.3333, 0.3807], ["Si", 0.8333, 0.6667, 0.3807], ["Si", 0.8333, 0.1667, 0.3807], ["C", 0.1667, 0.6667, 0.3668], ["C", 0.3333, 0.0, 0.3668], ["C", 0.1667, 0.1667, 0.3668], ["C", 0.3333, 0.5, 0.3668], ["C", 0.5, 0.8333, 0.3668], ["C", 0.5, 0.3333, 0.3668], ["C", 0.6667, 0.6667, 0.3668], ["C", 0.8333, 0.0, 0.3668], ["C", 0.6667, 0.1667, 0.3668], ["C", 0.8333, 0.5, 0.3668], ["C", 0.0, 0.8333, 0.3668], ["C", 0.0, 0.3333, 0.3668], ["H", 0.1667, 0.6667, 0.3433], ["H", 0.3333, 0.0, 0.3433], ["H", 0.1667, 0.1667, 0.3433], ["H", 0.3333, 0.5, 0.3433], ["H", 0.5, 0.8333, 0.3433], ["H", 0.5, 0.3333, 0.3433], ["H", 0.6667, 0.6667, 0.3433], ["H", 0.8333, 0.0, 0.3433], ["H", 0.6667, 0.1667, 0.3433], ["H", 0.8333, 0.5, 0.3433], ["H", 0.0, 0.8333, 0.3433], ["H", 0.0, 0.3333, 0.3433], ["Si", 0.9934, 0.4966, 0.0016], ["Si", 0.1655, 0.8317, 0.0008], ["Si", 0.9996, 0.9975, 0.0003], ["Si", 0.1587, 0.3282, 0.9999], ["Si", 0.3295, 0.663, 0.0001], ["Si", 0.3318, 0.1642, 0.0], ["Si", 0.4996, 0.4993, 0.9993], ["Si", 0.6651, 0.8305, 0.0001], ["Si", 0.5013, 0.9991, 0.9993], ["Si", 0.672, 0.3352, 0.9994], ["Si", 0.8314, 0.6659, 0.0007], ["Si", 0.8364, 0.1668, 0.0008], ["C", 0.1639, 0.6641, 0.0135], ["C", 0.3348, 0.9988, 0.0136], ["C", 0.1658, 0.1657, 0.0139], ["C", 0.3303, 0.4958, 0.0125], ["C", 0.4982, 0.8312, 0.0131], ["C", 0.501, 0.3319, 0.012], ["C", 0.6645, 0.6651, 0.0144], ["C", 0.8323, 0.9976, 0.0134], ["C", 0.6675, 0.1657, 0.013], ["C", 0.8311, 0.501, 0.0151], ["C", 0.9989, 0.8315, 0.0141], ["C", 0.9986, 0.3334, 0.0152], ["Si", 0.166, 0.6662, 0.0553], ["Si", 0.3339, 0.9998, 0.0551], ["Si", 0.1664, 0.1665, 0.0552], ["Si", 0.3327, 0.4988, 0.0548], ["Si", 0.4997, 0.833, 0.055], ["Si", 0.5004, 0.3332, 0.0546], ["Si", 0.6662, 0.6663, 0.0554], ["Si", 0.8332, 0.9993, 0.0552], ["Si", 0.6668, 0.1666, 0.0549], ["Si", 0.8326, 0.5003, 0.0558], ["Si", 0.9996, 0.8328, 0.0554], ["Si", 0.9998, 0.3334, 0.0558], ["C", 0.1667, 0.5, 0.069], ["C", 0.3333, 0.8333, 0.069], ["C", 0.1667, 1.0, 0.069], ["C", 0.3333, 0.3333, 0.069], ["C", 0.5, 0.6667, 0.069], ["C", 0.5, 0.1667, 0.069], ["C", 0.6667, 0.5, 0.069], ["C", 0.8333, 0.8333, 0.069], ["C", 0.6667, 1.0, 0.069], ["C", 0.8333, 0.3333, 0.069], ["C", 0.0, 0.6667, 0.069], ["C", 0.0, 0.1667, 0.069], ["Si", 0.1667, 0.5, 0.1106], ["Si", 0.3333, 0.8333, 0.1106], ["Si", 0.1667, 1.0, 0.1106], ["Si", 0.3333, 0.3333, 0.1106], ["Si", 0.5, 0.6667, 0.1106], ["Si", 0.5, 0.1667, 0.1106], ["Si", 0.6667, 0.5, 0.1106], ["Si", 0.8333, 0.8333, 0.1106], ["Si", 0.6667, 1.0, 0.1106], ["Si", 0.8333, 0.3333, 0.1106], ["Si", 0.0, 0.6667, 0.1106], ["Si", 0.0, 0.1667, 0.1106], ["C", 0.1667, 0.6667, 0.1244], ["C", 0.3333, 0.0, 0.1244], ["C", 0.1667, 0.1667, 0.1244], ["C", 0.3333, 0.5, 0.1244], ["C", 0.5, 0.8333, 0.1244], ["C", 0.5, 0.3333, 0.1244], ["C", 0.6667, 0.6667, 0.1244], ["C", 0.8333, 0.0, 0.1244], ["C", 0.6667, 0.1667, 0.1244], ["C", 0.8333, 0.5, 0.1244], ["C", 0.0, 0.8333, 0.1244], ["C", 0.0, 0.3333, 0.1244], ["Si", 0.1667, 0.6667, 0.1659], ["Si", 0.3333, 0.0, 0.1659], ["Si", 0.1667, 0.1667, 0.1659], ["Si", 0.3333, 0.5, 0.1659], ["Si", 0.5, 0.8333, 0.1659], ["Si", 0.5, 0.3333, 0.1659], ["Si", 0.6667, 0.6667, 0.1659], ["Si", 0.8333, 0.0, 0.1659], ["Si", 0.6667, 0.1667, 0.1659], ["Si", 0.8333, 0.5, 0.1659], ["Si", 0.0, 0.8333, 0.1659], ["Si", 0.0, 0.3333, 0.1659], ["C", 1.0, 0.5, 0.1796], ["C", 0.1667, 0.8333, 0.1796], ["C", 0.0, 0.0, 0.1796], ["C", 0.1667, 0.3333, 0.1796], ["C", 0.3333, 0.6667, 0.1796], ["C", 0.3333, 0.1667, 0.1796], ["C", 0.5, 0.5, 0.1796], ["C", 0.6667, 0.8333, 0.1796], ["C", 0.5, 1.0, 0.1796], ["C", 0.6667, 0.3333, 0.1796], ["C", 0.8333, 0.6667, 0.1796], ["C", 0.8333, 0.1667, 0.1796], ["Si", 1.0, 0.5, 0.2212], ["Si", 0.1667, 0.8333, 0.2212], ["Si", 0.0, 0.0, 0.2212], ["Si", 0.1667, 0.3333, 0.2212], ["Si", 0.3333, 0.6667, 0.2212], ["Si", 0.3333, 0.1667, 0.2212], ["Si", 0.5, 0.5, 0.2212], ["Si", 0.6667, 0.8333, 0.2212], ["Si", 0.5, 1.0, 0.2212], ["Si", 0.6667, 0.3333, 0.2212], ["Si", 0.8333, 0.6667, 0.2212], ["Si", 0.8333, 0.1667, 0.2212], ["C", 0.1667, 0.6667, 0.235], ["C", 0.3333, 0.0, 0.235], ["C", 0.1667, 0.1667, 0.235], ["C", 0.3333, 0.5, 0.235], ["C", 0.5, 0.8333, 0.235], ["C", 0.5, 0.3333, 0.235], ["C", 0.6667, 0.6667, 0.235], ["C", 0.8333, 0.0, 0.235], ["C", 0.6667, 0.1667, 0.235], ["C", 0.8333, 0.5, 0.235], ["C", 0.0, 0.8333, 0.235], ["C", 0.0, 0.3333, 0.235], ["H", 0.1667, 0.6667, 0.2585], ["H", 0.3333, 0.0, 0.2585], ["H", 0.1667, 0.1667, 0.2585], ["H", 0.3333, 0.5, 0.2585], ["H", 0.5, 0.8333, 0.2585], ["H", 0.5, 0.3333, 0.2585], ["H", 0.6667, 0.6667, 0.2585], ["H", 0.8333, 0.0, 0.2585], ["H", 0.6667, 0.1667, 0.2585], ["H", 0.8333, 0.5, 0.2585], ["H", 0.0, 0.8333, 0.2585], ["H", 0.0, 0.3333, 0.2585], ["O", 0.8533, 0.7154, 0.6383], ["O", 0.4411, 0.4574, 0.7192], ["O", 0.8808, 0.9703, 0.8879], ["O", 0.1697, 0.2478, 0.7582], ["O", 0.8611, 0.1759, 0.9652], ["O", 0.8389, 0.5964, 0.7385], ["B", 0.9195, 0.8388, 0.6573], ["O", 0.1858, 0.9893, 0.9075], ["O", 0.4573, 0.6863, 0.8216], ["O", 0.0109, 0.9952, 0.9641], ["B", 0.8416, 0.1481, 0.833], ["O", 0.6759, 0.5779, 0.7981], ["Ti", 0.9652, 0.1664, 0.8827], ["O", 0.1423, 0.4184, 0.689], ["O", 0.2041, 0.5636, 0.7796], ["B", 0.6996, 0.5209, 0.8235], ["B", 0.5021, 0.833, 0.6386], ["O", 0.4941, 0.9591, 0.6371], ["B", 0.991, 0.2348, 0.9503], ["Ti", 0.7566, 0.1884, 0.7736], ["Ti", 0.0192, 0.5166, 0.8986], ["O", 0.8257, 0.8769, 0.6712], ["O", 0.7594, 0.3568, 0.759], ["O", 0.3946, 0.1877, 0.7407], ["O", 0.7442, 0.1296, 0.812], ["O", 0.9985, 0.4721, 0.6387], ["O", 0.1501, 0.312, 0.637], ["O", 0.9685, 0.1473, 0.8276], ["O", 0.7435, 0.7927, 0.8385], ["B", 0.0628, 0.4645, 0.7758], ["O", 0.0878, 0.4127, 0.8756], ["O", 0.9658, 0.4815, 0.9662], ["O", 0.3157, 0.1724, 0.6371], ["O", 0.3186, 0.6541, 0.9646], ["O", 0.6509, 0.8077, 0.7713], ["O", 0.4161, 0.2437, 0.8832], ["Ti", 0.6679, 0.6675, 0.9455], ["B", 0.0774, 0.8894, 0.7846], ["B", 0.5228, 0.9563, 0.8858], ["O", 0.6338, 0.841, 0.6355], ["O", 0.3165, 0.1469, 0.964], ["O", 0.0062, 0.8206, 0.6816], ["B", 0.5604, 0.5576, 0.7037], ["O", 0.3782, 0.8259, 0.9268], ["Ti", 0.3875, 0.3442, 0.8508], ["O", 0.5141, 0.5144, 0.9631], ["O", 0.347, 0.4807, 0.8689], ["O", 0.3289, 0.9655, 0.6968], ["B", 0.4953, 0.9541, 0.9357], ["Ti", 0.1643, 0.1656, 0.6582], ["O", 0.1131, 0.7287, 0.7191], ["B", 0.4424, 0.957, 0.7803], ["Ti", 0.7128, 0.873, 0.7327], ["Ti", 0.7142, 0.8207, 0.8763], ["O", 0.6148, 0.6994, 0.7119], ["O", 0.2331, 0.1832, 0.6942], ["B", 0.8377, 0.417, 0.9501], ["O", 0.0459, 0.77, 0.8002], ["B", 0.2138, 0.5605, 0.6942], ["O", 0.7036, 0.3508, 0.9637], ["O", 0.0875, 0.8969, 0.7554], ["B", 0.2857, 0.6947, 0.9389], ["Ti", 0.386, 0.7888, 0.8379], ["O", 0.5454, 0.0884, 0.771], ["B", 0.2035, 0.3892, 0.8734], ["Ti", 0.0268, 0.6988, 0.8391], ["Ti", 0.1851, 0.8122, 0.6768], ["Ti", 0.9786, 0.3213, 0.6628], ["Ti", 0.9675, 0.7775, 0.7247], ["O", 0.8346, 0.551, 0.8317], ["O", 0.0241, 0.9817, 0.6376], ["O", 0.9881, 0.3256, 0.7848], ["O", 0.1193, 0.909, 0.8486], ["O", 0.8201, 0.6671, 0.9643], ["O", 0.1786, 0.8383, 0.6375], ["O", 0.8396, 0.273, 0.6914], ["O", 0.1244, 0.3069, 0.9642], ["O", 0.1642, 0.2429, 0.8738], ["O", 0.8149, 0.1642, 0.8621], ["B", 0.8531, 0.0084, 0.6793], ["O", 0.981, 0.1333, 0.6767], ["O", 0.4121, 0.912, 0.8083], ["O", 0.3795, 0.6993, 0.6354], ["O", 0.0033, 0.5294, 0.7575], ["O", 0.193, 0.6821, 0.8391], ["O", 0.8826, 0.8944, 0.7299], ["O", 0.8519, 0.4217, 0.9205], ["O", 0.669, 0.6874, 0.9054], ["O", 0.5814, 0.0272, 0.9119], ["O", 0.5157, 0.0063, 0.9633], ["O", 0.9831, 0.2237, 0.9206], ["Ti", 0.4382, 0.0555, 0.7285], ["O", 0.8441, 0.179, 0.637], ["B", 0.8575, 0.4905, 0.7511], ["O", 0.1152, 0.0197, 0.8012], ["Ti", 0.1648, 0.9937, 0.9464], ["O", 0.1661, 0.8419, 0.9647], ["O", 0.6191, 0.5069, 0.6825], ["O", 0.2997, 0.1344, 0.8371], ["O", 0.6641, 0.8177, 0.9638], ["O", 0.5752, 0.4397, 0.8401], ["Ti", 0.6283, 0.7164, 0.8049], ["B", 0.5959, 0.4616, 0.6538], ["B", 0.7338, 0.1411, 0.6994], ["O", 0.6544, 0.3835, 0.6404], ["O", 0.2847, 0.6132, 0.7214], ["O", 0.4149, 0.9629, 0.8704], ["O", 0.5572, 0.8615, 0.872], ["O", 0.2698, 0.3384, 0.8161], ["O", 0.5082, 0.4967, 0.6376], ["B", 0.1717, 0.0185, 0.8284], ["O", 0.6108, 0.1234, 0.7119], ["O", 0.7386, 0.0111, 0.695], ["Ti", 0.3059, 0.0589, 0.8762], ["O", 0.3587, 0.8757, 0.7562], ["Ti", 0.2121, 0.6817, 0.7471], ["Ti", 0.3002, 0.2785, 0.7286], ["Ti", 0.1131, 0.2346, 0.7961], ["O", 0.1703, 0.6022, 0.9227], ["O", 0.215, 0.6618, 0.6761], ["O", 0.7791, 0.0724, 0.7505], ["O", 0.0028, 0.6511, 0.8795]]}, "definitions": "The barrier for holes is the channel's valence edge less the insulator's, and that for electrons is the insulator's conduction edge less the channel's. By our own rule, the glass's valence edge passes over one filled level for every 20 anions, which in oxides usually puts it 0.2 to 0.7 eV under the highest, and with nitrogen can put it further. Its conduction edge passes over up to as many empty levels that are spread over fewer than ten atoms.", "run_times": ["r²SCAN and HSE06 on the channel's crystal (8 atoms): 8 s on 16 vCPUs (Intel Xeon).", "melt, quench and vibrations of the glass with PET-MAD, 6 runs (110 atoms): 1,914 to 2,860 s each on 4 vCPUs (AMD EPYC).", "r²SCAN relaxation of the glass in the DFT code, 6 runs (110 atoms): 242 to 987 s each on 16 vCPUs (AMD EPYC, Intel Xeon).", "levels of the glass in the DFT code, once with HSE06 and twice with dielectric-dependent PBE0, 6 runs (110 atoms): 272 to 730 s each on 16 vCPUs (AMD EPYC, Intel Xeon).", "melt and quench of the insulator on the channel with PET-MAD, 10 runs (290 atoms): 755 to 3,116 s each on 16 vCPUs (AMD EPYC, Intel Xeon).", "r²SCAN relaxation of the stack in the DFT code, 10 runs (386 atoms): 198 to 792 s each on 16 vCPUs (Intel Xeon)."]}